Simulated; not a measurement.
{"formula": "SrCuZn", "space_group": "C2/m", "property": "orbital make-up of the electronic states", "method": {"name": "r²SCAN, with Löwdin's projections of the states", "program": "our DFT code", "known_error": "In our tests on 61 crystals, our DFT code and VASP agreed within 0.05 eV on a centre and 1 point on a share nine times in ten, but another choice of orbitals often changes a share by 10 to 60% of itself, and typically moves a centre by 0.1 eV, or by 0.3 for an early metal's d and 0.7 for a metal's p."}, "notes": ["Our DFT code projects the states on free atoms' orbitals, made orthogonal by Löwdin's method, and our own script averages over energy, so counts and shares are approximate.", "A shell's centre is the mean energy of the middle 80% of its filled states, over all its element's atoms, and its marks are the means around their 10% and 90% points. Its count includes its share of the bonds, so a formally empty shell has one too.", "In our tests against measurement (in arXiv:1505.05245 and arXiv:2007.11150), r²SCAN put the d states of Zn and Cd 1.6 to 3.2 eV too high.", "Energies are from the Fermi level, and states are counted down to −12 eV, or −17 for Zn 3d. A shell may have gaps between its marks, so its centre is a mean and needn't be a level. Weight in a distant band can pull a mark far out, and the centre too.", "Densities of states are of both spins, and are converged to about 5%, except beside narrow peaks and in dips. Those at the Fermi level are averaged over about 0.1 eV, so beside a steep edge they take in its tail.", "The empty d shell of Sr is projected on for the shares, and not for the counts.", "The d shell of Sr is wide enough to take in part of the neighbours' states, so its weight at the Fermi level can be too high."], "caution": "Some of these results are doubtful; see the notes after them.", "structure": {"cell": {"a": 11.105, "b": 4.155, "c": 7.213, "beta": 125.3}, "sites": [["Sr", "4i", 0.0703, 0, 0.3005], ["Cu", "4i", 0.3681, 0, 0.3152], ["Zn", "4i", 0.2775, 0, 0.9021]], "relaxed_in": "r²SCAN", "starting_structure": "a guess, made by putting other elements into a known structure and scaling its cell"}, "values": {"filled_shells": {"Cu 3d": {"electrons_per_atom": 9.9, "centre_eV": -3.03, "lower_mark_eV": -3.5, "upper_mark_eV": -2.5}, "Zn 3d": {"electrons_per_atom": 10.0, "centre_eV": -7.32, "lower_mark_eV": -7.6, "upper_mark_eV": -7.1}}, "states_at_the_fermi_level_per_eV_per_atom": 0.58, "mean_states_per_eV_per_atom_in_ranges_from_the_fermi_level": {"−1.5 to 0 eV": 0.4, "−0.3 to 0 eV": 0.57, "0 to 0.3 eV": 0.46, "0 to 1.5 eV": 0.55}, "shares_at_the_fermi_level_percent": {"Sr 4d": 46, "Cu 3d": 5, "the rest": 49}, "states_at_the_fermi_level_per_eV_per_atom_of_its_element": {"Sr 4d": 0.8, "Cu 3d": 0.087, "Zn 3d": 0.006}}, "ground_state": {"method": "r²SCAN", "program": "our DFT code", "energy_above_hull_meV_per_atom": 36, "magnetic_order": "none"}, "notes_on_the_results": {"notes": ["Within 1.5 eV of the Fermi level the density of states, per eV and atom and averaged over about 0.1 eV, is highest (0.67) at +1.15 eV. Within 1.5 eV of the Fermi level it is lowest (0.26) at −1.10 eV.", "The rest of the states lies in shells that aren't named, such as most elements' outer s, or in no orbital, as between the atoms. At the Fermi level it is so large that the named shells are a poor description. Most metals' empty p shells aren't projected on, so their neighbours' counts and shares take in part of that weight.", "The remaining notes are on the crystal's structure and ground state.", "The crystal's relaxation moved far from the starting structure.", "Another structure of this formula, one from Alexandria in space group P-6m2, lies 6 meV per atom below the crystal."]}, "run_times": {"this_property": ["Our DFT code, r²SCAN single point with density of states, 2 runs (6 atoms, 10×10×10 k-mesh, 17×17×17 k-mesh for the density of states): 27 s each on 16 vCPUs (AMD EPYC).", "Of these, the runs added for the analysis of the shells (methods run: r²SCAN) used 7.2 vCPU-minutes.", "Of these, the runs added for the analysis of the Fermi level (methods run: r²SCAN) used 7.2 vCPU-minutes.", "A calculation may also rest on runs that weren't added for it."]}}